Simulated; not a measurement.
{"formula": "Cs2RbMgH5", "space_group": "Immm", "property": "effective masses", "method": {"name": "r²SCAN without spin–orbit coupling or phonons, as the bare bands' conductivity masses, averaged over each edge's carriers at 300 K", "program": "The DFT code and BoltzTraP2 26.3.1", "known_error": "In our tests against HSE06 with spin–orbit coupling, r²SCAN's mean masses were 8% off for the electrons of 12 semiconductors and 13% off for the holes of nine, which were mostly too light."}, "notes": ["A carrier's mass is the harmonic mean over directions.", "The distance to the next band is the least at one k-point, among the states within 0.1 eV of the edge.", "Coordinates of k are in the reciprocal axes of the conventional cell.", "The remaining notes are on the crystal's structure and ground state.", "The gap in r²SCAN is typically 20 to 30% too narrow, by our tests."], "values": {"electron_mass_mₑ": 0.58, "electron_masses_by_direction_mₑ": {"along a": 0.47, "along b": 0.52, "along c": 0.86}, "electron_density_of_states_mass_mₑ": 0.59, "effective_density_of_conduction_states_at_300_K_per_cm3": 1.1e+19, "conduction_bottom_at": "zone-boundary point k = (0, 0, 1)", "distance_to_the_next_conduction_band_eV": 1.11, "hole_mass_mₑ": 1.4, "hole_masses_by_direction_mₑ": {"along c": 0.78, "along b": 1.3, "along a": 6.7}, "hole_density_of_states_mass_mₑ": 2.0, "effective_density_of_valence_states_at_300_K_per_cm3": 7e+19, "valence_top_at": "Γ", "distance_to_the_next_valence_band_eV": 0.32}, "structure": {"cell": {"a": 4.16, "b": 6.463, "c": 14.085}, "sites": [["Cs", "4i", 0, 0, 0.2884], ["Rb", "2b", 0, 0.5, 0.5], ["Mg", "2d", 0.5, 0, 0.5], ["H", "2c", 0.5, 0.5, 0], ["H", "8l", 0, 0.281, 0.1034]], "relaxed_in": "r²SCAN", "starting_structure": "a calculated one from the Alexandria database"}, "ground_state": {"method": "r²SCAN", "program": "dft", "energy_above_hull_meV_per_atom": 34, "magnetic_order": "none"}, "run_times": {"this_property": ["r²SCAN single point with band energies (9 atoms, 48 k-points, bands at 65 k-points): 7 s on 4 vCPUs (Intel Xeon).", "r²SCAN single point with band energies, 4 runs (9 atoms, 48 k-points): from 5 s to 12 s (both of those: bands at 320 k-points) on 16 vCPUs, summing to 29 s.", "BoltzTraP2, band interpolation and Boltzmann transport (9 atoms, 3 bands, 503 irreducible k-points): 5 s on 4 vCPUs (AMD EPYC).", "Together these used 8.5 vCPU-minutes."]}}